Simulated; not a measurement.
{"formula": "Ni17O4(AsO6)2(AsO4)4", "space_group": "P2/m", "property": "electric field gradients and quadrupole couplings", "method": {"name": "r²SCAN+U (U = 2.4 eV on Ni)", "program": "our DFT code", "known_error": "In our tests on 74 crystals, none a known magnet or with a U, 83 quadrupole couplings lay typically 10% from the measured ones, but small ones can be far off, and in four salts with nearly degenerate d orbitals Fe's Mössbauer splittings were mostly 1.6 to 3 times too large."}, "notes": ["The gradients are for atoms at rest. Vzz is the tensor's principal value of largest size. A coupling is the size of eQVzz/h, for the isotope's tabulated quadrupole moment Q (Stone, IAEA, INDC(NDS)-0833, 2021). A site's number counts its element's sites in the structure's order.", "The gradients are those of the magnetic state, whose order, uneven filling of the orbitals or slight distortion can give a site a gradient or an asymmetry that the structure's symmetry forbids. Where it makes a site's atoms differ, the largest is given. An NQR line leaves out the hyperfine field of that order, which would split it.", "The remaining notes are on the crystal's structure and ground state.", "In our tests on oxides of divalent Mn or Ni, the gap in r²SCAN with a U was mostly too narrow, by up to 1.8 eV.", "r²SCAN+U can choose the wrong magnetic order, or give one to a crystal that really has none."], "caution": "Some of these results are doubtful; see the notes after them.", "structure": {"cell": {"a": 9.832, "b": 5.972, "c": 10.279, "beta": 110.58}, "sites": [["Ni", "1a", 0, 0, 0], ["Ni", "2m", 0.2607, 0, 0.7516], ["Ni", "2n", 0.2681, 0.5, 0.2559], ["Ni", "4o", 0.0002, 0.2566, 0.7424], ["Ni", "4o", 0.2563, 0.2562, 0.5042], ["Ni", "4o", 0.2641, 0.2486, 0.0047], ["As", "1b", 0, 0.5, 0], ["As", "1c", 0, 0, 0.5], ["As", "2m", 0.4255, 0, 0.3108], ["As", "2n", 0.4215, 0.5, 0.8081], ["O", "2m", 0.1148, 0, 0.3895], ["O", "2m", 0.1297, 0, 0.8782], ["O", "2m", 0.3704, 0, 0.1349], ["O", "2m", 0.3864, 0, 0.6277], ["O", "2n", 0.1156, 0.5, 0.8914], ["O", "2n", 0.1396, 0.5, 0.3677], ["O", "2n", 0.3714, 0.5, 0.6341], ["O", "2n", 0.389, 0.5, 0.1279], ["O", "4o", 0.1146, 0.2799, 0.1109], ["O", "4o", 0.118, 0.212, 0.6145], ["O", "4o", 0.3716, 0.2337, 0.3702], ["O", "4o", 0.371, 0.2647, 0.8695]], "relaxed_in": "r²SCAN+U (U = 2.4 eV on Ni)", "starting_structure": "a calculated one from the Materials Project"}, "values": {"sites": {"Ni1": {"Vzz_1e21_V_per_m2": -3.65, "asymmetry": 0.05, "isotope": "61Ni", "quadrupole_coupling_size_MHz": 14.3, "highest_NQR_line_MHz": 7.16}, "Ni2": {"Vzz_1e21_V_per_m2": 3.13, "asymmetry": 0.03, "isotope": "61Ni", "quadrupole_coupling_size_MHz": 12.3, "highest_NQR_line_MHz": 6.13}, "Ni3": {"Vzz_1e21_V_per_m2": -4.79, "asymmetry": 0.12, "isotope": "61Ni", "quadrupole_coupling_size_MHz": 18.8, "highest_NQR_line_MHz": 9.41}, "Ni4": {"Vzz_1e21_V_per_m2": -2.46, "asymmetry": 0.5, "isotope": "61Ni", "quadrupole_coupling_size_MHz": 9.63, "highest_NQR_line_MHz": 5.01}, "Ni5": {"Vzz_1e21_V_per_m2": 0.74, "asymmetry": 0.72, "isotope": "61Ni", "quadrupole_coupling_size_MHz": 2.9, "highest_NQR_line_MHz": 1.57}, "Ni6": {"Vzz_1e21_V_per_m2": -0.31, "asymmetry": 0.96, "isotope": "61Ni", "quadrupole_coupling_size_MHz": 1.22, "highest_NQR_line_MHz": 0.697}, "As1": {"Vzz_1e21_V_per_m2": 1.08, "asymmetry": 0.87, "Vzz_axis": "towards a neighbouring O", "isotope": "75As", "quadrupole_coupling_size_MHz": 8.1, "highest_NQR_line_MHz": 4.54}, "As2": {"Vzz_1e21_V_per_m2": 5.16, "asymmetry": 0.55, "Vzz_axis": "towards a neighbouring O", "isotope": "75As", "quadrupole_coupling_size_MHz": 38.8, "highest_NQR_line_MHz": 20.4}, "As3": {"Vzz_1e21_V_per_m2": 2.76, "asymmetry": 0.86, "Vzz_axis": "towards a neighbouring O", "isotope": "75As", "quadrupole_coupling_size_MHz": 20.8, "highest_NQR_line_MHz": 11.6}, "As4": {"Vzz_1e21_V_per_m2": 4.57, "asymmetry": 0.22, "Vzz_axis": "towards a neighbouring O", "isotope": "75As", "quadrupole_coupling_size_MHz": 34.4, "highest_NQR_line_MHz": 17.3}, "O1": {"Vzz_1e21_V_per_m2": 4.27, "asymmetry": 0.45, "isotope": "17O", "quadrupole_coupling_size_MHz": 2.64, "highest_NQR_line_MHz": 0.765}, "O2": {"Vzz_1e21_V_per_m2": -0.25, "asymmetry": 0.17, "isotope": "17O", "quadrupole_coupling_size_MHz": 0.155, "highest_NQR_line_MHz": 0.046}, "O3": {"Vzz_1e21_V_per_m2": 14.0, "asymmetry": 0.48, "isotope": "17O", "quadrupole_coupling_size_MHz": 8.64, "highest_NQR_line_MHz": 2.49}, "O4": {"Vzz_1e21_V_per_m2": 12.7, "asymmetry": 0.02, "isotope": "17O", "quadrupole_coupling_size_MHz": 7.84, "highest_NQR_line_MHz": 2.35}, "O5": {"Vzz_1e21_V_per_m2": 5.79, "asymmetry": 0.09, "isotope": "17O", "quadrupole_coupling_size_MHz": 3.59, "highest_NQR_line_MHz": 1.07}, "O6": {"Vzz_1e21_V_per_m2": -4.05, "asymmetry": 0.15, "isotope": "17O", "quadrupole_coupling_size_MHz": 2.5, "highest_NQR_line_MHz": 0.748}, "O7": {"Vzz_1e21_V_per_m2": 14.3, "asymmetry": 0.39, "isotope": "17O", "quadrupole_coupling_size_MHz": 8.84, "highest_NQR_line_MHz": 2.58}, "O8": {"Vzz_1e21_V_per_m2": 12.2, "asymmetry": 0.03, "isotope": "17O", "quadrupole_coupling_size_MHz": 7.52, "highest_NQR_line_MHz": 2.26}, "O9": {"Vzz_1e21_V_per_m2": 6.18, "asymmetry": 0.09, "isotope": "17O", "quadrupole_coupling_size_MHz": 3.83, "highest_NQR_line_MHz": 1.15}, "O10": {"Vzz_1e21_V_per_m2": -7.46, "asymmetry": 0.96, "isotope": "17O", "quadrupole_coupling_size_MHz": 4.62, "highest_NQR_line_MHz": 1.23}, "O11": {"Vzz_1e21_V_per_m2": 14.2, "asymmetry": 0.44, "isotope": "17O", "quadrupole_coupling_size_MHz": 8.82, "highest_NQR_line_MHz": 2.56}, "O12": {"Vzz_1e21_V_per_m2": 14.3, "asymmetry": 0.42, "isotope": "17O", "quadrupole_coupling_size_MHz": 8.83, "highest_NQR_line_MHz": 2.56}}}, "ground_state": {"method": "r²SCAN+U", "program": "our DFT code", "energy_above_hull_meV_per_atom": 0, "magnetic_order": "antiferromagnetic"}, "notes_on_the_results": {"notes": ["By Löwdin's projections, As2's p orbital along the axis of Vzz holds 0.68 electrons, and the two across it 0.69 each on average; As3's p orbital along the axis of Vzz holds 0.68 electrons, and the two across it 0.66 each on average; As4's p orbital along the axis of Vzz holds 0.68 electrons, and the two across it 0.66 each on average. These counts move charge from anions to cations, so they compare only between sites with like neighbours, and to about 0.03 electron. In our tests an imbalance of under 0.2 electron followed the gradient poorly.", "The gradient at Ni1, Ni2, Ni3, Ni4, Ni5 and Ni6 is less sure than the known error says. In our repeats of gradients over 0.3 × 10²¹ V/m² that passed our other checks, our DFT code's and VASP's sizes differed by over a quarter at 17 of 48 sites of Ni and 12 of 44 of Ir, against 4% of all others.", "Where the asymmetry is near 1, Vzz's sign and axis say little."]}, "run_times": {"this_property": ["Our DFT code, r²SCAN+U single point with electric field gradients (110 atoms, 40 k-points, spin-polarised): 6.9 min on 32 vCPUs (AMD EPYC).", "Our DFT code, r²SCAN+U single point (110 atoms, 40 k-points, spin-polarised): 11 min on 32 vCPUs (Intel Xeon).", "Together these used 9.4 vCPU-hours."]}}